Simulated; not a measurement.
{"formula": "V2RuN", "space_group": "R3m", "property": "Bader charges", "method": {"name": "r²SCAN, with Bader's analysis of the density", "program": "our DFT code", "known_error": "In our tests on over 100 crystals, our DFT code's and VASP's mean charges of an element differed by 0.01 e in the median, and by about 0.3 e at most, in perchlorates, where our DFT code's match a calculation with all the electrons."}, "notes": ["Sites are numbered by element in the order of the structure's list, and are given only where an element's atoms differ by 0.05 e or more.", "A Bader charge is not an oxidation state: in a salt it's usually smaller, and in an alloy it also counts how the atoms share the space.", "Our own script averages the atoms' charges, and gives any maximum of the density on a bond between two like atoms of a non-metal or metalloid to those atoms.", "Electrons between the atoms, as in an electride, count as an atom's unless the density has a maximum there."], "structure": {"cell": {"a": 2.823, "c": 19.308}, "sites": [["V", "3a", 0, 0, 0], ["V", "3a", 0, 0, 0.2166], ["Ru", "3a", 0, 0, 0.4392], ["N", "3a", 0, 0, 0.6078]], "relaxed_in": "r²SCAN", "starting_structure": "a calculated one from the Alexandria database"}, "values": {"mean_charges_e": {"V": 1.26, "Ru": -0.82, "N": -1.71}, "charges_of_unlike_sites_e": {"V1": 1.31, "V2": 1.21}, "mean_basin_volumes_Å3": {"V": 8.9, "Ru": 17.5, "N": 9.2}}, "ground_state": {"method": "r²SCAN", "program": "our DFT code", "energy_above_hull_meV_per_atom": 58, "magnetic_order": "none"}, "run_times": {"this_property": ["Our DFT code, r²SCAN single point with Bader charges (4 atoms, 6,125 k-points): 30 s on 4 vCPUs (AMD EPYC)."]}}